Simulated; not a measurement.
{"formula": "Sb2Se3", "space_group": "Pnma", "property": "an insulator's gap by GW with its levels iterated, and r²SCAN's screening held", "method": {"name": "evGW₀, starting from the crystal as relaxed in r²SCAN+rVV10", "program": "VASP 6.6.1; our DFT code", "as_run": ["evGW₀, by VASP on top of our DFT code's G₀W₀, on the structure that r²SCAN+rVV10 relaxed in our DFT code, without spin–orbit coupling or phonons. The levels in G are iterated, while the orbitals and the screening stay r²SCAN's."], "by_quantity": ["band gap, least direct gap: evGW₀"], "in_general": "The quasiparticle levels are put back into the Green's function until they reproduce themselves, while the orbitals and the screening stay r²SCAN's. That suits s and p semiconductors, and fails where r²SCAN's bands are poor. Spin–orbit coupling and phonons are left out. On nine simple solids it missed measured gaps, with phonons' effect removed, by 0.1 eV on average and 0.4 at worst. Our DFT code calculates the first step and VASP the further cycles. Our own scripts extrapolate the first step in plane waves and k-points, add the cycles' change, and interpolate onto denser bands."}, "notes": ["evGW₀, by VASP on top of our DFT code's G₀W₀, on the structure that r²SCAN+rVV10 relaxed in our DFT code, without spin–orbit coupling or phonons. The levels in G are iterated, while the orbitals and the screening stay r²SCAN's.", "Spin–orbit coupling on Sb can narrow the gap by tenths of an eV or more where its p or d states form a band edge, above all a degenerate one."], "structure": {"cell": {"a": 12.01, "b": 3.989, "c": 11.599}, "sites": [["Sb", "4c", 0.0302, 0.25, 0.1708], ["Sb", "4c", 0.3551, 0.25, 0.9615], ["Se", "4c", 0.053, 0.25, 0.6287], ["Se", "4c", 0.2105, 0.25, 0.306], ["Se", "4c", 0.372, 0.25, 0.5541]], "relaxed_in": "r²SCAN+rVV10", "starting_structure": "a measured one from the Crystallography Open Database"}, "values": {"band_gap_by_evGW₀_in_eV": 1.49, "least_direct_gap_by_evGW₀_in_eV": 1.52}, "notes_on_the_results": {"notes": ["Band gap by evGW₀: 1.49 eV, indirect, from a point near k = (0, 0, 0.18) to a point near k = (0, 0, 0.33). At their nearest, the two edges' k-points lie 0.08 Å⁻¹ apart. The least direct gap is 1.52 eV, at a point near k = (0, 0, 0.22). Other k-points, in another valley or along a flat band, lie so near an edge in energy that whether the gap is direct is too close to tell. Here k is in the reciprocal axes of the conventional cell.", "Between the two edge states r²SCAN gives a gap of 1.13 eV, one step of GW from it gives 1.46 and evGW₀ gives 1.49.", "One step keeps only the share Z of the correction, 0.76 at the top and 0.78 at the bottom, and iterating the levels restores part of the rest.", "Convergence: the first step is our DFT code's, extrapolated in its k-mesh and basis, with a remainder that is fitted to higher cutoffs in small cells. What the cycles add to it is VASP's, on 3 k-points with the screening cut off at 100 eV. The numerical error is about ±0.10 eV, its largest part from the first step's extrapolations."], "on_the_method": {"caveats": ["The numerical error is about ±0.10 eV, its largest part from the first step's extrapolations."], "uncertainty_of_the_calculation": {"band gap": "0.1 eV"}}}, "run_times": {"this_calculation": ["Our DFT code, G₀W₀@r²SCAN quasiparticle energies with their ground state, 2 runs (20 atoms, 1,418 bands, 100 eV screening cutoff): 10 min (2 k-points) and 13 min (4 k-points) on 4 vCPUs (Intel Xeon).", "Our DFT code, G₀W₀@r²SCAN quasiparticle energies with their ground state, 3 runs (20 atoms): from 2.6 min (2 k-points, 1,538 bands, 105 eV screening cutoff) to 55 min (12 k-points, 1,418 bands, 100 eV screening cutoff) on 16 vCPUs, summing to 75 min.", "Our DFT code, G₀W₀@r²SCAN quasiparticle energies with their ground state (20 atoms, 2 k-points, 5,470 bands, 260 eV screening cutoff): 38 min on 60 vCPUs (Intel Xeon).", "Our DFT code, r²SCAN+rVV10 single point with band energies (20 atoms, 20 k-points, bands at 4 k-points): 34 s on 4 vCPUs (AMD EPYC)."]}}